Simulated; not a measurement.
{"subject": "rutile GeO₂ with Ce on 2.08% of the Ge sites (7.5×10²⁰ cm⁻³)", "series": ["Dopants on 2.08% of the Ge sites of rutile GeO₂ (7.5×10²⁰ cm⁻³)", "Ce on Ge in rutile GeO₂"], "host": {"name": "rutile GeO₂", "space_group": "P4_2/mnm", "conventional_vectors_ang": {"a": [4.412, 0.0, 0.0], "b": [0.0, 4.412, 0.0], "c": [0.0, 0.0, 2.87]}, "about": "Its lattice was relaxed beforehand in our DFT code, with r²SCAN.", "conduction_edge_at": "Γ", "valence_edge_at": "Γ"}, "cell": {"about": "One neutral dopant in a periodic cell with the undoped lattice, so the dopants form an ordered array, all of them substitutional, with no pairs, clusters or compensating defects. It doesn't show whether so much can be dissolved, or how much of it would be active in a real sample. In particular, one neutral dopant can't form a negative DX centre by taking another's electron.", "formula": "Ge47O96Ce", "nearest_dopants_apart_ang": 12.3, "vectors_ang": [[8.823, 0.0, 8.61], [0.0, 8.823, 8.61], [0.0, -8.823, 8.61]]}, "structure": {"method": "r²SCAN in VASP 6.6.1 (our patched build), on a k-mesh of 3×3×3, through Γ, with our own optimiser. PBEsol first relaxed 6 starts with no symmetry in a cell of 72 atoms: the dopant on its site, with its neighbours moved out or in, with a bond broken in either of two ways, and shaken. r²SCAN then relaxed the lowest few there, each with the symmetry that it nearly had, and the best once more with no symmetry and a bond stretched. The lowest, and up to three others that might be lower at this concentration, were then relaxed in this cell. A form with less symmetry is taken only if it's lower by about 0.03 eV. In r²SCAN, a dopant whose valence differs from the replaced atom's began with a moment, and unless one is given lost it, or was lower without it. A hybrid's own relaxation, which wasn't run, might trap a carrier that this leaves free.", "site": "Ge site, beside 6 O", "point_group": "mmm", "keeps_the_site's_symmetry": true, "dopant's_move_ang": 0.0, "bonds_ang": ["O 2.125", "O 2.125", "O 2.150", "O 2.150", "O 2.150", "O 2.150"], "the_replaced_atom's_bonds_ang": ["O 1.878", "O 1.878", "O 1.878", "O 1.878", "O 1.908", "O 1.908"], "atoms_near_the_dopant_ang": ["Ce 0.000 0.000 0.000", "O 1.502 1.502 0.000", "O -1.502 -1.502 0.000", "O 0.925 -0.925 -1.706", "O 0.925 -0.925 1.706", "O -0.925 0.925 -1.706", "O -0.925 0.925 1.706", "Ge 0.000 0.000 2.995", "Ge 0.000 0.000 -2.995", "O 1.303 -2.994 0.000", "O 2.994 -1.303 0.000", "O -2.994 1.303 0.000", "O -1.303 2.994 0.000", "O 1.366 1.366 2.888", "O 1.366 1.366 -2.888", "O -1.366 -1.366 2.888", "O -1.366 -1.366 -2.888", "Ge 2.229 -2.229 -1.474", "Ge 2.229 -2.229 1.474", "Ge -2.229 2.229 -1.474", "Ge -2.229 2.229 1.474", "Ge 2.270 2.270 1.463", "Ge 2.270 2.270 -1.464", "Ge -2.270 -2.270 1.464", "Ge -2.270 -2.270 -1.464", "O 0.867 3.563 1.448", "O 3.563 0.867 1.448", "O 0.867 3.563 -1.448", "O 3.563 0.867 -1.448", "O -3.563 -0.867 1.448", "O -0.867 -3.563 1.448", "O -3.563 -0.867 -1.448", "O -0.867 -3.563 -1.448"], "other_forms": [{"energy_over_it_eV": 0.0, "site": "Ge site, beside 6 O", "point_group": "mm2", "keeps_the_site's_symmetry": false, "dopant's_move_ang": 0.17, "bonds_ang": ["O 2.116", "O 2.116", "O 2.128", "O 2.128", "O 2.190", "O 2.190"]}], "notes": ["Another site or form lies close, and the other methods might prefer it."]}, "lattice_strain": {"method": "r²SCAN in VASP 6.6.1 (our patched build): the doped cell's stress, less the undoped cell's and corrected for the plane waves' cutoff and the forces left on its atoms, over the host's stiffness. This is the strain that would free the cell, to first order, averaged over the dopant's orientations. It includes the free carriers' own effect. The bands below are at the undoped lattice, and the gap's further change is the undoped host's under this strain, in r²SCAN.", "known_error": "Against measured lattices, for 17 dopants in Si, Ge, diamond, GaAs, GaSb and two oxides, the median error in the strain over the dopants' density was 0.25 Å³, or 9%, with every sign right, which passed our check. In those oxides, Nb's in SrTiO₃ was 1% too large, and Sn's in In₂O₃ 37% too small. It has no layered host.", "mean_linear_strain_percent": 0.456, "by_axis_percent": {"across c": 0.41, "along c": 0.546}, "linear_strain_over_the_dopants'_density_ang3": 6.11, "gap's_further_change_eV": -0.194}, "bands": {"method": "Each method is a self-consistent run in VASP 6.6.1 (our patched build) on the structure above, with a Gaussian smearing of 0.08 eV and no spin–orbit coupling. Our own script unfolds its orbitals by projecting them on the host's Bloch states. A doped cell's band edge is where most of the weight of the host's edge state has gone, so the dopant's own states may lie in the gap beyond it. Where the dopant splits degenerate states, an edge or valley is the mean of those that fold onto one k-point of the cell. Changes are from the same cell with no dopant, and an edge's own shift is against the mean potential at the cores of the host's atoms beyond the dopant's neighbours. A share on an atom is that of the weight within all the atoms' spheres. Carriers count as free where over half of their orbital (or 35%, if that gives a whole number of them) lies on the host's few states nearest the edge, or nearly all on its nearest dozen, and the edge itself holds some. Two filled orbitals that share one such state evenly count as one. The plane waves reach 430 eV, with the PAW files Ce_GW, Ge_d_GW and O_GW. The array folds host states near the conduction edge onto each other, and the dopant's self-consistent potential mixes them. The scattering potential is the root-mean-square matrix element between those that first become nearly level, about 1.07 eV from the edge and 0.62 Å⁻¹ apart, times the cell's volume. Where a second band is nearly level at the same wavevector, the mean includes the element with it too, which may be zero by symmetry. In the Born approximation the rate of scattering between them goes as its square. It isn't a mobility, and says nothing of scattering between other states. It's left out where the dopant mixes them strongly with further levels. Levels are from the doped cell's valence edge, and their ranges are over the k-points that were run. The dopant's own are the states with over a quarter of their weight on it, within the energies that were looked at.", "known_error": "For 11 isovalent dopants in tetrahedral hosts and In₂O₃, HSE06's change of gap, with the lattice free, always had the measured sign, and a median error of 0.02 eV, or 18% (15 to 34% in the meta-GGAs). It missed our check on the differences between one host's dopants. In our tests on F in ZnO and Al in Si, a cutoff of 620 eV with finer grids moved the meta-GGAs' change of gap, Fermi level and mass by at most 1%. For Al in 54 atoms of Si, a finer k-mesh moved HSE06's by 3%, 1% and under 1%. The array's shape matters. For 147 dopants in two shapes of cell, scaled to one concentration, r²SCAN's change of gap differed by a median of 0.012 eV (28% of it), and for one in ten by over 0.04 eV, or more than its own size.", "r²SCAN, a meta-GGA": {"k_mesh": "3×3×3, through Γ", "spin": "It was run without spin.", "outcome": "It gives no free carriers.", "undoped_gap_eV": 2.453, "gap_change_eV": 0.128, "conduction_edge": {"shift_eV": 0.136, "weight_kept_percent": 93, "on_the_dopant_percent": 0.1}, "valence_edge": {"shift_eV": 0.008, "weight_kept_percent": 97, "on_the_dopant_percent": 0.0}, "gap_between_the_cell's_filled_and_empty_bands_at_the_k_points_run_eV": 2.552, "dopant's_own_levels": [{"shell": "f", "lies": "in the gap", "mean_eV": 2.55, "range_eV": [2.55, 2.55], "filled_percent": 0, "on_the_dopant_percent": 99}, {"shell": "f", "lies": "in the conduction band", "mean_eV": 3.08, "range_eV": [2.81, 3.47], "filled_percent": 0, "on_the_dopant_percent": 92}], "energies_looked_at_eV": [-1.2, 6.1]}, "TASK, a meta-GGA made for band gaps": {"k_mesh": "3×3×3, through Γ", "spin": "It was run without spin.", "outcome": "It gives no free carriers.", "undoped_gap_eV": 3.378, "gap_change_eV": 0.128, "conduction_edge": {"shift_eV": 0.135, "weight_kept_percent": 94, "on_the_dopant_percent": 0.1}, "valence_edge": {"shift_eV": 0.007, "weight_kept_percent": 97, "on_the_dopant_percent": 0.0}, "gap_between_the_cell's_filled_and_empty_bands_at_the_k_points_run_eV": 2.845, "conduction_band_at_the_level_that_one_electron_for_each_dopant_would_reach": {"slope_over_the_undoped_band's": 0.98, "with_only_the_seven_nearest_put_down_to_the_array": 0.97, "with_the_array's_own_slowing": 0.96, "weight_kept_percent": 92, "on_the_dopant_percent": 1.0, "mostly_in_its_shell": "f", "on_the_replaced_atom_when_undoped_percent": 1.2}, "scattering_potential_for_electrons_eV_ang3": 26.0, "impurity_bands_in_the_gap": [{"mean_eV": 3.05, "range_eV": [2.84, 3.19], "filled_percent": 0, "on_the_dopant_percent": 98, "on_its_neighbours_percent": 2, "can_hold_electrons": 8}], "dopant's_own_levels": [{"shell": "f", "lies": "in the gap", "mean_eV": 3.05, "range_eV": [2.84, 3.19], "filled_percent": 0, "on_the_dopant_percent": 98}, {"shell": "f", "lies": "in the conduction band", "mean_eV": 3.68, "range_eV": [3.5, 3.81], "filled_percent": 0, "on_the_dopant_percent": 90}], "energies_looked_at_eV": [-1.2, 7.0], "notes": ["The cell's own gap is narrower than that between these edges, since other states lie between them."]}, "LAK, a meta-GGA made for gaps and bonding": {"k_mesh": "3×3×3, through Γ", "spin": "It was run without spin.", "outcome": "It gives no free carriers.", "undoped_gap_eV": 2.869, "gap_change_eV": 0.13, "conduction_edge": {"shift_eV": 0.138, "weight_kept_percent": 94, "on_the_dopant_percent": 0.1}, "valence_edge": {"shift_eV": 0.008, "weight_kept_percent": 97, "on_the_dopant_percent": 0.0}, "gap_between_the_cell's_filled_and_empty_bands_at_the_k_points_run_eV": 2.659, "conduction_band_at_the_level_that_one_electron_for_each_dopant_would_reach": {"slope_over_the_undoped_band's": 0.96, "with_only_the_seven_nearest_put_down_to_the_array": 0.95, "with_the_array's_own_slowing": 0.94, "weight_kept_percent": 86, "on_the_dopant_percent": 3.4, "mostly_in_its_shell": "f", "on_the_replaced_atom_when_undoped_percent": 1.2}, "scattering_potential_for_electrons_eV_ang3": 39.0, "impurity_bands_in_the_gap": [{"mean_eV": 2.66, "range_eV": [2.66, 2.66], "filled_percent": 0, "on_the_dopant_percent": 99, "on_its_neighbours_percent": 0, "can_hold_electrons": 2}], "dopant's_own_levels": [{"shell": "f", "lies": "in the gap", "mean_eV": 2.66, "range_eV": [2.66, 2.66], "filled_percent": 0, "on_the_dopant_percent": 99}, {"shell": "f", "lies": "in the conduction band", "mean_eV": 3.06, "range_eV": [3.0, 3.13], "filled_percent": 0, "on_the_dopant_percent": 97}, {"shell": "f", "lies": "in the conduction band", "mean_eV": 3.55, "range_eV": [3.39, 3.7], "filled_percent": 0, "on_the_dopant_percent": 84}], "energies_looked_at_eV": [-1.2, 6.5], "notes": ["The cell's own gap is narrower than that between these edges, since other states lie between them."]}, "no_result": {"HSE06": "It wasn't run in this cell."}, "agreement": "The methods agree on the number of free carriers. At the undoped lattice the gap widens in r²SCAN, TASK and LAK."}, "run_times": ["PBEsol relaxation of a doped cell in VASP, 6 runs (72 atoms): 370 to 971 s each on 8 vCPUs (AMD EPYC, Intel Xeon).", "r²SCAN relaxation of a doped cell in VASP, 6 runs (72 to 144 atoms): 1,180 to 31,255 s each on 32 vCPUs (AMD EPYC, Intel Xeon).", "r²SCAN bands of the doped cell in VASP (144 atoms): 3,991 s on 32 vCPUs (AMD EPYC).", "r²SCAN bands of the undoped cell in VASP (144 atoms): 1,900 s on 32 vCPUs (Intel Xeon).", "TASK bands of the doped cell in VASP (144 atoms): 3,745 s on 32 vCPUs (AMD EPYC).", "TASK bands of the undoped cell in VASP (144 atoms): 1,331 s on 32 vCPUs (Intel Xeon).", "LAK bands of the doped cell in VASP (144 atoms): 3,869 s on 32 vCPUs (Intel Xeon).", "LAK bands of the undoped cell in VASP (144 atoms): 2,506 s on 32 vCPUs (AMD EPYC).", "r²SCAN stress of the doped cell in VASP (144 atoms): 3,910 s on 32 vCPUs (AMD EPYC).", "r²SCAN stress of the undoped cell in VASP (144 atoms): 1,690 s on 32 vCPUs (Intel Xeon)."]}